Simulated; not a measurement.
{"formula": "BaZnOS", "space_group": "Cmcm", "property": "the band gap in LAK, TASK, mTASK or HLE17, semilocal stand-ins for a hybrid", "method": {"name": "a meta-GGA made for gaps, starting from the crystal as relaxed in r²SCAN", "program": "VASP 6.6.1", "settings": {"functional": "HLE17"}, "run_in": "HLE17", "in_general": "Each meta-GGA is self-consistent on the ground state's structure and magnetic order, without spin–orbit coupling. In our tests against measured gaps, mean errors for s–p semiconductors and wide-gap insulators were: TASK +0.1 and −0.5 eV, mTASK +0.4 and +0.5, LAK −0.2 and −2.4, HLE17 −0.3 and −1.7, and r²SCAN −0.6 and −2.5. All were low for oxides with empty d shells, and TASK averaged −0.7 in oxides and fluorides. VASP gives the levels, and our own scripts find the band edges. Any check in GPAW calls Libxc through a wrapper of our own for LAK and HLE17, and makes some of its PAW files afresh.", "caveats": ["HLE17's authors scaled its exchange and correlation empirically, partly to match semiconductors' measured band gaps, and this crystal may have been among those used."]}, "values": {"band_gap_in_HLE17_in_eV": 3.33, "excess_of_the_least_direct_gap_over_the_band_gap_in_HLE17_in_eV": 0}, "structure": {"cell": {"a": 3.954, "b": 12.904, "c": 6.124}, "sites": [["Ba", "4c", 0, 0.3926, 0.25], ["Zn", "4c", 0, 0.0971, 0.25], ["O", "4a", 0, 0, 0], ["S", "4c", 0, 0.6918, 0.25]], "relaxed_in": "r²SCAN", "starting_structure": "a measured one from the Crystallography Open Database"}, "notes_on_the_results": {"notes": ["Band gap in HLE17, by VASP, on the structure that r²SCAN gave: 3.33 eV, direct, at Γ.", "Band gap in r²SCAN itself, by our DFT code in the ground state: 2.69 eV, indirect, from Γ to the zone-boundary point k = (0, 1, 0). Here k is in the reciprocal axes of the conventional cell."]}, "run_times": {"this_calculation": ["VASP, HLE17 ground state and band-edge search (8 atoms, 60 k-points): 2.6 min on 16 vCPUs (Intel Xeon)."]}}